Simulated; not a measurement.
{"formula": "SrPuBr6", "space_group": "R-3", "property": "orbital make-up of the electronic states", "method": {"name": "r²SCAN+U (U = 1 eV on Pu), with Löwdin's projections of the states", "program": "dft", "known_error": "We haven't tested it with a U on an f shell, and without a U another choice of orbitals often changes a share by 10 to 60% of itself, and typically moves a centre by 0.1 eV, or by 0.3 for an early metal's d and 0.7 for a metal's p."}, "notes": ["The DFT code projects the states on free atoms' orbitals, made orthogonal by Löwdin's method, and our own script averages over energy, so counts and shares are approximate.", "A shell's centre is the mean energy of the middle 80% of its filled states, over all its element's atoms, and its marks are the means around their 10% and 90% points. Its count includes its share of the bonds, so a formally empty shell has one too.", "Energies are from the valence-band top, and states are counted down to −12 eV, or −17 for Pu 6d and Br 4p. A shell may have gaps between its marks, so its centre is a mean and needn't be a level. Weight in a distant band can pull a mark far out, and the centre too.", "The U lowers the filled states of the shell that it acts on and raises the empty ones, so these figures depend on its size.", "In reality the 5f states of Pu are much changed by spin–orbit coupling and by correlation, which are left out, so their figures are only a rough guide.", "The shares of the highest filled and the lowest empty state are means over any states that are degenerate with them. Those within 0.3 eV can differ, since a flatter band nearby can outweigh that state.", "The rest of the states lies in shells that aren't named, such as most elements' outer s, or in no orbital, as between the atoms. Most metals' empty p shells aren't projected on, so their neighbours' counts and shares take in part of that weight.", "The empty d shell of Sr is projected on for the shares, and not for the counts.", "The d shells of Sr and Pu are wide enough to take in part of the neighbours' states, so their weight in the filled states can be too high.", "These states are calculated without spin–orbit coupling, which would split Br 4p.", "The remaining notes are on the crystal's structure and ground state.", "r²SCAN+U can choose the wrong magnetic order, or give one to a crystal that really has none."], "caution": "The crystal's structure or ground state is in some doubt; see the notes after the results.", "values": {"filled_shells": {"Pu 6d": {"electrons_per_atom": 2.3, "centre_eV": null, "lower_mark_eV": null, "upper_mark_eV": -1.3}, "Pu 5f": {"electrons_per_atom": 4.9, "centre_eV": -1.79, "lower_mark_eV": -2.4, "upper_mark_eV": -0.5}, "Br 4p": {"electrons_per_atom": 5.4, "centre_eV": -1.21, "lower_mark_eV": -2.4, "upper_mark_eV": -0.3}}, "shares_within_0.3_eV_of_the_valence_band_top_percent": {"Br 4p": 92, "Pu 5f": 6, "Sr 4d": 1, "Pu 6d": 1, "the rest": 1}, "shares_within_0.3_eV_of_the_conduction_band_bottom_percent": {"Pu 5f": 81, "Br 4p": 17, "Sr 4d": 1, "the rest": 1}, "shares_of_the_highest_filled_state_percent": {"Br 4p": 73, "Pu 5f": 26, "the rest": 1}, "shares_of_the_lowest_empty_state_percent": {"Pu 5f": 94, "Br 4p": 5, "Sr 4d": 1, "the rest": 1}, "other_spins_edge_below_the_valence_band_top_eV": 0.2, "other_spins_edge_above_the_conduction_band_bottom_eV": 1.22, "top_and_bottom_have_opposite_spins": false}, "structure": {"cell": {"a": 7.054, "c": 20.289}, "sites": [["Sr", "3a", 0, 0, 0], ["Pu", "3b", 0, 0, 0.5], ["Br", "18f", 0.0062, 0.361, 0.0861]], "relaxed_in": "r²SCAN+U (U = 1 eV on Pu)", "starting_structure": "a calculated one from the Alexandria database"}, "ground_state": {"method": "r²SCAN+U", "program": "dft", "energy_above_hull_meV_per_atom": 23, "magnetic_order": "ferromagnetic", "kind_of_order_is_decided_in_this_method": false}, "notes_on_the_results": {"notes": ["Part of Pu 6d lies far down, among the s bands, which pull its lower mark down to −13.5 eV, and can pull its centre too, which comes out at −4.05 eV, so neither is given as a value.", "The remaining notes are on the crystal's structure and ground state.", "The ground state's moments on plutonium are the spins alone, without the orbital moments that spin–orbit coupling brings. The real moments on plutonium, and their order, may be quite different, or they may vanish.", "The magnetic order is undecided, since the lowest states are too close to rank with confidence. The spins lie 7.1 Å or more apart and hardly couple, so they would be paramagnetic at all but the lowest temperatures.", "The gap depends on the order: in r²SCAN+U and on the same k-points, another state, with opposed spins and no net moment, has a gap that is 0.09 eV wider.", "The electrons with a U may settle in several states, and this is the lowest that a search found in this cell."]}, "run_times": {"this_property": ["r²SCAN+U single point with density of states, 2 runs (8 atoms, 5×5×5 k-mesh, 10×10×10 k-mesh for the density of states, spin-polarised): 20 to 31 s each on 16 vCPUs (AMD EPYC).", "Of these, the runs added for the analysis of the shells (methods run: r²SCAN+U) used 5.3 vCPU-minutes.", "Of these, the runs added for the analysis of the band edges (methods run: r²SCAN+U) used 8.3 vCPU-minutes.", "A calculation may also rest on runs that weren't added for it."]}}